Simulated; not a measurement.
{"title": "CCl₄ breaking its C–Cl bond, on bare WC(0001), ending in W", "sort": "an etchant's dissociation", "process": "chemical etching, by neutral molecules or atoms in a vacuum, with no ions, light or solvent", "equation": "the surface + CCl₄(g) → CCl₃ (on 3 W) + Cl (on 3 W)", "notation": "A star marks an atom that is bound to the rest of the solid, a dot a dangling bond, and (g) one molecule or atom in the gas.", "surface": "bare WC(0001), ending in W.", "molecules": ["CCl₄, carbon tetrachloride"], "series": [{"series": "A molecule breaks one of its bonds on a bare surface (the surface: bare WC(0001), ending in W)", "what_changes": "the etchant", "here": "CCl₄"}, {"series": "A molecule breaks one of its bonds on a bare surface (the etchant: CCl₄)", "what_changes": "the surface and its site", "here": "bare WC(0001), ending in W"}], "method": {"slab": "The slab was cut from the bulk crystal, with 7 atomic layers, and W outermost on both sides. The lowest 3 are held at the bulk's places. For this record DFT relaxed all but the 36 held atoms of the slab's 84 (W₄₈C₃₆), in a periodic cell of 10.07 by 10.07 Å at 120° (0.88 nm²) that is 27.5 Å high.", "dft": "Plane-wave PAW DFT, with a cutoff of 510 eV (around which the plane waves fade out), a 3×3 mesh of k-points centred on Γ, Gaussian smearing of 0.2 eV and a dipole correction. Each gas is one molecule in a box, at the same cutoff. Structures were converged on r²SCAN+rVV10's own forces, to 0.03 eV/Å unless a doubt says otherwise, by our optimiser, in which a learned potential only chooses the next point. Each energy is then a single point with a search for lower electronic states, magnetic ones included. The values in rev-vdW-DF2 and RPBE are such single points on r²SCAN+rVV10's structures, and not those methods' own minima or saddles. RPBE has no dispersion term, so can put a state that dispersion binds, as it does a large adsorbed molecule, far too high.", "search": "Paths were searched with the potential PET-MAD (PET-MAD-S 1.6, learned from r²SCAN without spin), with D3(BJ) added. From 2 choices of reacting atoms it relaxed 132 poses with the bonds half made, tried to climb from 14 of them to saddles, and drove the bonds from 10 other starts, and found 15 paths, repeats included. The choices were of these sorts: with only Cl drawn to W; with Cl drawn to W and C to W. One of the lowest paths was then tried in DFT. A lower path, or another reaction altogether, may exist. Any barrier between the gas and the path's start wasn't searched for in DFT. Beside those counts, a second search from 28 new starts, with another learned potential, offered DFT no further path. The lowest product was sought from poses of the whole gas, and then by 600 relaxations in another learned potential, with the fragments set down at random sites or as in like cases' products. DFT relaxed 3 of the forms that those searches gave. The times that are listed leave out those searches' runs on the potentials.", "zero_point_terms": "They are harmonic, from the vibrations of 9 atoms at and around the reacting bonds, with all the others held."}, "known_errors": ["This sort of step hasn't been checked against measurements. Where 17 saddles from the same search were set against experiments, mostly for small molecules on silicon and metals, r²SCAN+rVV10's energy from the gas was off by 0.38 eV on average (70% of their mean size), and too low in 16. In a related check of 14 measured bonds of H, O, Cl and I atoms to metals, r²SCAN+rVV10 overbound by a mean 12% (28% in the four with a halogen), where RPBE erred by 5%.", "In a random 44 steps with a whole barrier, a harder search from another seed moved that by a mean 0.04 eV (3%), and lowered no highest saddle by over 0.05 eV, but in two it found only a barrier 0.3 or 0.5 eV (5 or 48%) higher. Of eight with a partial or stray path, it lowered one by 1.05 eV (75% of those barriers' mean). Of 11 with no barrier, it gave a saddle in one. ", "Energies are electronic ones, extrapolated to no smearing, with no zero-point, thermal or entropy terms and no spin–orbit coupling. They hold for this slab and coverage, and the slab's size wasn't varied for this case."], "reacting_bonds": {"mechanism_searched": "One C–Cl bond parts. The halves were drawn towards open atoms of the surface, but are free to end anywhere, or to part further.", "site_and_mechanism": "with only Cl drawn to W", "bonds_to_break": ["Cl86–C85"], "pairs_that_the_search_drew_together": ["W73–Cl86"]}, "outcome": "No barrier was found along this path. DFT followed it downhill to the reacted state. It starts 0.29 eV below the reactants apart, with the gas's nearest atom 4.1 Å from one of the surface's. The gas can also stay whole, as the adsorbed complex, and the barrier from that is unknown. The lowest product found with no other bond of the gas parted is another form of CCl₃ (on 3 W) + Cl (on 3 W). At another site the product's fragments didn't hold, but parted further as DFT relaxed them, for a reaction energy of -9.07 eV in r²SCAN+rVV10.", "values": [{"quantity": "barrier from the path's start to its end", "definition": "No saddle was found, in r²SCAN+rVV10. The other methods didn't test that.", "eV": {"r²SCAN+rVV10": 0.0}}, {"quantity": "adsorption energy", "definition": "The energy of the adsorbed complex less that of the reactants apart. It's negative where the gas binds, before it reacts. Only places near the reacting sites were searched.", "eV": {"r²SCAN+rVV10": -1.71, "rev-vdW-DF2": -1.7, "RPBE": -0.36}, "agreement": "The slab's 2 methods with dispersion agree on the sign, and span 0.01 eV, or 1% of r²SCAN+rVV10's value. RPBE, without dispersion, has the same sign as r²SCAN+rVV10.", "zero_point_term_to_add_eV": {"r²SCAN+rVV10": -0.03}}, {"quantity": "reaction energy", "definition": "The energy of the path's end less that of the reactants apart. It's negative where the step releases energy. The product is the minimum in which this path ends, and may not be the lowest.", "eV": {"r²SCAN+rVV10": -3.89, "rev-vdW-DF2": -3.65, "RPBE": -1.95}, "agreement": "The slab's 2 methods with dispersion agree on the sign, and span 0.24 eV, or 6% of r²SCAN+rVV10's value. RPBE, without dispersion, has the same sign as r²SCAN+rVV10.", "zero_point_term_to_add_eV": {"r²SCAN+rVV10": -0.01}}, {"quantity": "reaction energy to the lowest product found", "definition": "The energy of the same bond's splitting, to the lowest product of a separate search over sites and conformers, which a learned potential proposed and DFT relaxed. No path to that product was calculated. This case's series take this value. In it C85 is bonded to Cl88, Cl87, Cl89 and W77; Cl86 is bonded to W78, W79 and W76.", "eV": {"r²SCAN+rVV10": -4.46, "rev-vdW-DF2": -4.24, "RPBE": -2.58}, "agreement": "The slab's 2 methods with dispersion agree on the sign, and span 0.22 eV, or 5% of r²SCAN+rVV10's value. RPBE, without dispersion, has the same sign as r²SCAN+rVV10."}], "states": {"about": "All of these are r²SCAN+rVV10's, unless a key names another method. An atom's number is its place in the cell, and a bonded neighbour is any atom within about 1.3 times the sum of the covalent radii, which at a saddle can be a mere contact. Energies count from the surface before the step, with any arriving gas far away. Where a molecule has no bound empty level, its LUMO is a state of its box. A d band's centre is taken from 10 eV below the Fermi level to 5 eV above. The dipole is the whole cell's, and is positive where its positive end is on top.", "in_order": [{"state": "the surface before the step", "is": "a minimum", "bonded_neighbours_Å": {"W73": "C71 2.16, C61 2.16, C70 2.16"}, "bader_charges_e": {"W73": 0.72}, "work_function_eV": 5.17, "d_band_centres_from_the_fermi_level_eV": {"W73": -0.37}, "dipole_e_Å": -0.01}, {"state": "the arriving gas", "is": "a molecule of CCl₄", "lengths_Å": {"Cl86–C85": 1.77}, "bonded_neighbours_Å": {"C85": "Cl87 1.77, Cl88 1.77, Cl86 1.77, Cl89 1.77", "Cl86": "C85 1.77"}, "bader_charges_e": {"C85": 0.54, "Cl86": -0.13}, "homo_lumo_gap_eV": {"r²SCAN+rVV10": 5.31}}, {"state": "the adsorbed complex", "is": "a minimum off the path, the lowest that was found with the gas whole, which may lie at another site", "energy_eV": -1.71, "lengths_Å": {"Cl86–C85": 1.89, "Cl88–W74": 2.48, "Cl87–W83": 2.49}, "bonded_neighbours_Å": {"W74": "C62 2.17, C63 2.17, C71 2.19, Cl88 2.48", "W83": "C67 2.17, C68 2.17, C71 2.19, Cl87 2.49", "C85": "Cl89 1.73, Cl86 1.89, Cl88 1.90, Cl87 1.90", "Cl86": "C85 1.89, W73 2.49", "Cl87": "C85 1.90, W83 2.49", "Cl88": "C85 1.90, W74 2.48"}, "bader_charges_e": {"W74": 0.88, "W83": 0.88, "C85": 0.36, "Cl86": -0.28, "Cl87": -0.28, "Cl88": -0.28, "sum over the atoms from the gas": -0.6}, "work_function_eV": 4.41, "dipole_e_Å": 0.36, "other_bonds_since_the_reactants": "W74–Cl88 and W83–Cl87 formed"}, {"state": "the path's start", "is": "no minimum, but the point from which DFT's free relaxation began, as the potential's search placed it", "energy_eV": -0.29, "lengths_Å": {"Cl86–C85": 1.78, "W73–Cl86": 4.12}}, {"state": "the path's end", "is": "a minimum", "energy_eV": -3.89, "lengths_Å": {"Cl86–C85": 2.86, "W73–Cl86": 2.45}, "bonded_neighbours_Å": {"W73": "C61 2.12, C70 2.14, C71 2.20, Cl86 2.45", "C85": "Cl87 1.79, Cl89 1.84, Cl88 1.94, W83 2.38", "Cl86": "W74 2.41, W73 2.45, W83 2.60"}, "bader_charges_e": {"W73": 0.93, "C85": 0.07, "Cl86": -0.61, "sum over the atoms from the gas": -1.35}, "work_function_eV": 4.73, "dipole_e_Å": 0.2, "other_bonds_since_the_reactants": "W74–Cl86, W79–Cl89, W82–Cl88, W83–C85 and W83–Cl86 formed"}]}, "structures": {"about": "Positions in Å of the reacting groups and the atoms that hold them, with the vacuum along +z. The minima and saddles are r²SCAN+rVV10's. The slab is periodic in its plane, so two bonded atoms may be printed a cell apart.", "the path's start": "C61 -0.84 4.36 13.11; C70 -3.36 2.91 13.10; C71 -3.36 5.82 13.11; W73 -2.52 4.36 14.46; W74 -2.52 7.27 14.46; W79 -7.55 4.36 14.46; W82 -5.03 2.91 14.46; W83 -5.03 5.82 14.46; C85 -4.30 4.45 19.71; Cl86 -3.30 5.18 18.43; Cl87 -3.29 4.11 21.12; Cl88 -5.01 2.94 19.10; Cl89 -5.58 5.58 20.15", "the path's end": "C61 -0.83 4.36 13.08; C70 -3.36 2.91 13.11; C71 -3.37 5.81 13.15; W73 -2.45 4.30 14.46; W74 -2.47 7.33 14.46; W79 -7.61 4.35 14.47; W82 -5.03 2.87 14.52; W83 -5.11 5.81 14.60; C85 -5.82 5.14 16.77; Cl86 -3.10 5.84 16.25; Cl87 -5.48 6.12 18.23; Cl88 -4.99 3.40 17.01; Cl89 -7.58 4.63 16.95"}, "run_times": ["search for the step's paths with the learned potential PET-MAD and D3(BJ) (89 atoms): 1,676 s on 16 vCPUs (Intel Xeon).", "starts for a second search with the learned potential PET-MAD and D3(BJ) (89 atoms): 326 s on 8 vCPUs (AMD EPYC).", "searches for saddles and their ends with a learned potential, and not DFT (89 atoms): 44 s on one shared H100.", "r²SCAN+rVV10 relaxation, with the learned potential PET-MAD choosing the steps, 5 runs (84 to 89 atoms): 128 to 1,128 s each on 16 vCPUs (AMD EPYC 9755, Intel Xeon, Intel Xeon 6975P-C, Intel Xeon Platinum 8488C).", "r²SCAN+rVV10 single point, with a search for lower electronic states, 7 runs (84 to 89 atoms): 467 to 740 s each on 16 vCPUs (AMD EPYC, AMD EPYC 9755, Intel Xeon, Intel Xeon 6975P-C).", "r²SCAN+rVV10 relaxation of a molecule in the DFT code, with the learned potential PET-MAD choosing the steps (5 atoms): 13 s on 8 vCPUs (AMD EPYC).", "r²SCAN+rVV10 single point of a molecule in the DFT code, with a search for lower electronic states (5 atoms): 16 s on 8 vCPUs (AMD EPYC).", "r²SCAN+rVV10 search for saddles and their ends in the DFT code, with the learned potential PET-MAD choosing the steps (89 atoms): 553 s on 16 vCPUs (AMD EPYC).", "rev-vdW-DF2 single point, with a search for lower electronic states, 2 runs (84 to 89 atoms): 267 to 338 s each on 16 vCPUs (AMD EPYC, Intel Xeon 6975P-C).", "RPBE single point, with a search for lower electronic states, 2 runs (84 to 89 atoms): 300 to 304 s each on 16 vCPUs (AMD EPYC, Intel Xeon 6975P-C).", "rev-vdW-DF2 single point of a molecule in the DFT code, with a search for lower electronic states (5 atoms): 15 s on 8 vCPUs (AMD EPYC).", "RPBE single point of a molecule in the DFT code, with a search for lower electronic states (5 atoms): 16 s on 8 vCPUs (Intel Xeon).", "rev-vdW-DF2 single points on 2 structures in the DFT code, with a search for lower electronic states (89 atoms): 584 s on 16 vCPUs (AMD EPYC).", "RPBE single points on 2 structures in the DFT code, with a search for lower electronic states (89 atoms): 589 s on 16 vCPUs (AMD EPYC).", "r²SCAN+rVV10 force constants by finite differences in the DFT code, 3 runs (84 to 89 atoms): 581 to 3,217 s each on 16 vCPUs (Intel Xeon).", "r²SCAN+rVV10 force constants by finite differences in the DFT code (5 atoms): 65 s on 8 vCPUs (AMD EPYC)."]}